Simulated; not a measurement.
{"formula": "KPtNpS3", "space_group": "Cmcm", "property": "Mössbauer parameters", "of": {"nucleus": "237Np"}, "method": {"name": "r²SCAN", "program": "dft", "known_error": "In our tests its isomer shifts missed 6 measured ones by 6 mm/s on average, of a range of 92."}, "notes": ["The parameters are for atoms at rest. They are calculated with harder PAW data than usual. Velocities are for the γ ray of 59.54 keV. The coupling is eQVzz, for the ground level's tabulated quadrupole moment Q of +3886 mb (Stone, IAEA, INDC(NDS)-0833, 2021).", "The isomer shift is against NpAl₂, from the density at the nucleus by a straight line that is fitted to the measured shifts of 6 sites. So few sites, of which only one is in a metal, make the known error itself unsure. The one of Np(VI) was missed by 16 mm/s when it was left out of the fit. We haven't compared this nucleus's calculated couplings with measured ones.", "Spin–orbit coupling is left out, which can move the gradients at and beside Pt and Np. In our tests it moved some heavy elements' by next to nothing, and Bi's in Bi₂Se₃ by over half.", "The gradients are those of the magnetic state, whose order, uneven filling of the orbitals or slight distortion can give a site a gradient or an asymmetry that the structure's symmetry forbids.", "The remaining notes are on the crystal's structure and ground state.", "A partly filled 5f shell has several states in r²SCAN, and a calculation can end in one that is up to 0.1 eV per atom above the lowest, with another gap and another ranking of the magnetic orders.", "The ground state's moments on neptunium are the spins alone, without the orbital moments that spin–orbit coupling brings. The real moments on neptunium, and their order, may be quite different, or they may vanish.", "r²SCAN puts the filled 5f levels of neptunium too high and the empty ones too low, which can close a gap.", "r²SCAN can give a metal moments that are too large, or that the real one lacks, and can choose the wrong order."], "caution": "The crystal's structure or ground state is in some doubt; see the notes after the results.", "values": {"sites": {"Np": {"isomer_shift_mm_per_s": 3, "quadrupole_coupling_mm_per_s": null}}}, "structure": {"cell": {"a": 3.83, "b": 14.435, "c": 10.339}, "sites": [["K", "4c", 0, 0.2527, 0.25], ["Pt", "4c", 0, 0.5302, 0.25], ["Np", "4a", 0, 0, 0], ["S", "4c", 0, 0.9342, 0.25], ["S", "8f", 0, 0.3718, 0.5575]], "relaxed_in": "r²SCAN", "starting_structure": "a calculated one from the Alexandria database"}, "ground_state": {"method": "r²SCAN", "program": "dft", "energy_above_hull_meV_per_atom": 120, "magnetic_order": "antiferromagnetic", "kind_of_order_is_decided_in_this_method": false}, "notes_on_the_results": {"notes": ["At Np the calculation gives a quadrupole coupling eQVzz of +15.35 mm/s, from Vzz = +7.84 at 73° to its shortest bond (to S) and η = 0.91, with Vzz in 10²¹ V/m².", "No quadrupole coupling is given as a value, since the f shell may be partly filled, and this calculation can't be relied on for which of its orbitals are filled.", "No hyperfine field is given, since at Np it usually comes mostly from the 5f electrons' orbital moment, which needs spin–orbit coupling.", "The remaining notes are on the crystal's structure and ground state.", "The magnetic order is undecided, since the lowest states are too close to rank with confidence.", "Spin–orbit coupling takes the ground state's density of states at the Fermi level from 0.31 to 0.46 per eV per atom."]}, "run_times": {"this_property": ["r²SCAN single point with electric field gradients, 2 runs (24 atoms, spin-polarised, 800 eV cutoff): 5.7 min (168 k-points) and 11 min (360 k-points) on 16 vCPUs (Intel Xeon)."]}}